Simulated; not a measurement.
{"formula": "AgF", "space_group": "Fm-3m", "property": "relaxed structure and ground state", "method": {"name": "vdW-DF3-opt2", "program": "VASP 6.6.1", "in_general": "The crystal is relaxed with density functional theory in VASP, a plane-wave PAW code, using vdW-DF3-opt2, a nonlocal van der Waals functional, with spin. DFT starts from a learned potential's guess (PET-MAD or PET-OMat) where that lies near the starting structure, and from the starting structure too where the guess goes far. A few collinear magnetic orders are tried wherever a moment survives, and the relaxation keeps the starting symmetry unless such an order lowers it. All this is at 0 K, for perfectly ordered crystals, without zero-point energy, spin–orbit coupling or a Hubbard U. VASP gives the energies, forces and stresses, and our own optimiser moves the atoms and the cell, with the stress corrected for the finite cutoff."}, "structure": {"cell": {"a": 4.936}, "sites": [["Ag", "4a", 0, 0, 0], ["F", "4b", 0.5, 0.5, 0.5]], "relaxed_in": "vdW-DF3-opt2", "starting_structure": "a measured one from the Crystallography Open Database", "before_relaxation": {"space_group": "Fm-3m", "cell": {"a": 4.92}, "sites": [["Ag", "4a", 0, 0, 0], ["F", "4b", 0.5, 0.5, 0.5]]}}, "values": {"volume_Å3_per_atom": 15.04, "density_g_per_cm3": 7.01, "formation_energy_eV_per_atom": -0.98, "band_gap_eV": 0.0, "magnetic_order": "none"}, "measured": ["Measured at an unlisted temperature: a = 4.920 Å (Wyckoff, Crystal Structures, volume 1, 1963; COD 9008598). The relaxed volume is 1.0% larger."], "notes_on_the_results": {"notes": ["Relaxed AgF: space group Fm-3m, 2 atoms in the primitive cell, 15.04 Å³ per atom, 7.01 g/cm³", "Neighbours: Ag has 6 F at 2.47 Å [AgF₆ octahedron]. F has 6 Ag at 2.47 Å. The shortest Ag–Ag distance is 3.49 Å.", "Formation energy: −0.980 eV per atom, from fcc Ag (space group Fm-3m) and F₂ molecules.", "Magnetism: no moments. No lower state came from starting with parallel or opposed spins.", "Band gap (vdW-DF3-opt2): none, as the valence and conduction bands overlap, by at least 0.53 eV. The density of states at the Fermi level, averaged over about 0.1 eV, is 0.25 per eV per atom."]}, "run_times": {"this_calculation": ["VASP, vdW-DF3-opt2 single point, 6 runs (light settings): from 9 s (2 atoms, 8×8×8 k-mesh) to 36 s (4 atoms, 256 k-points, spin-polarised) on 16 vCPUs, summing to 1.9 min.", "The learned potential PET-OMat, finite-difference Hessian to precondition DFT's relaxation, 2 runs (2 atoms): 9 to 11 s each on 4 vCPUs (AMD EPYC).", "VASP, vdW-DF3-opt2 relaxation, 2 runs (2 atoms, 3 steps): 34 s (12×12×12 k-mesh) and 41 s (15×15×15 k-mesh) on 16 vCPUs (AMD EPYC).", "VASP, vdW-DF3-opt2 single point with band energies (2 atoms, 11×11×11 k-mesh, bands at 520 k-points): 29 s on 16 vCPUs (AMD EPYC).", "Together these used 60 vCPU-minutes."]}}